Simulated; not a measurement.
{"formula": "C14H20AuNS", "space_group": "P-1", "property": "orbital make-up of the electronic states", "method": {"name": "r²SCAN+rVV10, with Löwdin's projections of the states", "program": "our DFT code", "known_error": "In our tests on 61 crystals, our DFT code and VASP agreed within 0.05 eV on a centre and 1 point on a share nine times in ten, but another choice of orbitals often changes a share by 10 to 60% of itself, and typically moves a centre by 0.1 eV, or by 0.3 for an early metal's d and 0.7 for a metal's p."}, "notes": ["Our DFT code projects the states on free atoms' orbitals, made orthogonal by Löwdin's method, and our own script averages over energy, so counts and shares are approximate.", "A shell's centre is the mean energy of the middle 80% of its filled states, over all its element's atoms, and its marks are the means around their 10% and 90% points. Its count includes its share of the bonds, so a formally empty shell has one too.", "Energies are from the valence-band top, and states are counted down to −12 eV. A shell may have gaps between its marks, so its centre is a mean and needn't be a level. Weight in a distant band can pull a mark far out, and the centre too.", "The shares of the highest filled and the lowest empty state are means over any states that are degenerate with them. Those within 0.3 eV can differ, since a flatter band nearby can outweigh that state.", "The rest of the states lies in shells that aren't named, such as most elements' outer s, or in no orbital, as between the atoms. Most metals' empty p shells aren't projected on, so their neighbours' counts and shares take in part of that weight.", "These states are calculated without spin–orbit coupling, which would split Au 5d.", "The remaining notes are on the crystal's structure and ground state.", "In a crystal of molecules, the gap in r²SCAN+rVV10 was typically 35 to 45% narrower than by G₀W₀ in our tests."], "caution": "Some of these results are doubtful; see the notes after them.", "values": {"filled_shells": {"N 2p": {"electrons_per_atom": 3.0, "centre_eV": -5.67, "lower_mark_eV": -8.7, "upper_mark_eV": -2.8}, "H 1s": {"electrons_per_atom": 0.7, "centre_eV": -5.6, "lower_mark_eV": -10.1, "upper_mark_eV": -2.9}, "Au 5d": {"electrons_per_atom": 9.5, "centre_eV": -3.22, "lower_mark_eV": -5.8, "upper_mark_eV": -2.2}, "C 2p": {"electrons_per_atom": 2.9, "centre_eV": -5.15, "lower_mark_eV": -9.2, "upper_mark_eV": -2.3}, "S 3p": {"electrons_per_atom": 4.4, "centre_eV": -2.39, "lower_mark_eV": -6.0, "upper_mark_eV": -0.1}}, "shares_within_0.3_eV_of_the_valence_band_top_percent": {"S 3p": 55, "C 2p": 36, "Au 5d": 5, "N 2p": 2, "H 1s": 1, "the rest": 3}, "shares_within_0.3_eV_of_the_conduction_band_bottom_percent": {"C 2p": 38, "N 2p": 15, "H 1s": 5, "S 3p": 4, "Au 5d": 2, "the rest": 36}, "shares_of_the_highest_filled_state_percent": {"S 3p": 56, "C 2p": 33, "Au 5d": 7, "N 2p": 1, "the rest": 3}, "shares_of_the_lowest_empty_state_percent": {"C 2p": 38, "N 2p": 14, "H 1s": 6, "S 3p": 3, "Au 5d": 2, "the rest": 37}}, "structure": {"cell": {"a": 5.314, "b": 7.352, "c": 18.494, "alpha": 86.93, "beta": 86.68, "gamma": 70.12}, "sites": [["N", "2i", 0.2192, 0.1813, 0.0589], ["H", "2i", -0.025, 0.3085, 0.444], ["H", "2i", 0.0855, 0.0911, 0.6927], ["H", "2i", 0.059, 0.8057, 0.1827], ["H", "2i", 0.07, 0.311, 0.5333], ["H", "2i", 0.095, 0.1809, 0.1979], ["H", "2i", 0.1485, 0.209, 0.3299], ["H", "2i", 0.1448, 0.4899, 0.7464], ["H", "2i", 0.1735, 0.0917, 0.4874], ["H", "2i", 0.202, 0.3806, 0.1763], ["H", "2i", 0.2351, 0.817, 0.4054], ["H", "2i", 0.2593, 0.4081, 0.3125], ["H", "2i", 0.2912, 0.3885, 0.6221], ["H", "2i", 0.3511, 0.4405, 0.4447], ["H", "2i", 0.3014, 0.7859, 0.6329], ["H", "2i", 0.3633, 0.794, 0.7661], ["H", "2i", 0.4318, 0.9721, 0.6091], ["H", "2i", 0.4297, 0.8157, 0.9031], ["H", "2i", 0.4863, 0.9729, 0.12], ["H", "2i", 0.4673, 0.9961, 0.7465], ["H", "2i", 0.4566, 0.7648, 0.5061], ["Au", "2i", 0.2506, 0.6748, 0.0458], ["C", "2i", 0.0446, 0.2366, 0.0197], ["C", "2i", 0.121, 0.8219, 0.2957], ["C", "2i", 0.139, 0.247, 0.4807], ["C", "2i", 0.2024, 0.764, 0.2253], ["C", "2i", 0.2715, 0.2233, 0.1851], ["C", "2i", 0.301, 0.7691, 0.351], ["C", "2i", 0.3275, 0.2498, 0.3185], ["C", "2i", 0.3515, 0.403, 0.7347], ["C", "2i", 0.3929, 0.2844, 0.4525], ["C", "2i", 0.4066, 0.1312, 0.1146], ["C", "2i", 0.4347, 0.3449, 0.6646], ["C", "2i", 0.4611, 0.1621, 0.2472], ["C", "2i", 0.4689, 0.6519, 0.209], ["C", "2i", 0.4876, 0.8147, 0.6181], ["S", "2i", 0.3995, 0.4225, 0.8786]], "relaxed_in": "r²SCAN+rVV10", "starting_structure": "a measured one from the Crystallography Open Database"}, "ground_state": {"method": "r²SCAN+rVV10", "program": "our DFT code", "energy_above_hull_meV_per_atom": 134, "magnetic_order": "none"}, "notes_on_the_results": {"notes": ["What a shell has below the lowest energy that is counted, as in the 2s bands of N, O and F, is left out, so its count can be short. That limit may run through a band here, so the marks and centres of H 1s may depend on it.", "The remaining notes are on the crystal's structure and ground state.", "Its volume ends 6% smaller than in the measured structure from which it began. The calculation leaves out thermal and zero-point expansion."]}, "run_times": {"this_property": ["Our DFT code, r²SCAN+rVV10 single point with density of states (74 atoms, 60 k-points, 264-point k-mesh for the density of states): 3.8 min on 16 vCPUs (Intel Xeon)."]}}